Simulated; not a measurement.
{"formula": "TlCdO(PO4)", "space_group": "C2/c", "property": "effective masses", "method": {"name": "r²SCAN without spin–orbit coupling or phonons, as the bare bands' conductivity masses, averaged over each edge's carriers at 300 K", "program": "The DFT code and BoltzTraP2 26.3.1", "known_error": "In our tests against HSE06 with spin–orbit coupling, r²SCAN's mean masses were 8% off for the electrons of 12 semiconductors and 13% off for the holes of nine, which were mostly too light."}, "notes": ["A carrier's mass is the harmonic mean over directions.", "The distance to the next band is the least at one k-point, among the states within 0.1 eV of the edge.", "Spin–orbit coupling on its heavy atoms can change the masses markedly.", "Coordinates of k are in the reciprocal axes of the conventional cell.", "The remaining notes are on the crystal's structure and ground state.", "The gap of an oxide of Zn, Cd, In or tetravalent Sn in r²SCAN is often half the real one."], "structure": {"cell": {"a": 7.022, "b": 8.961, "c": 7.18, "beta": 111.07}, "sites": [["Tl", "4a", 0, 0, 0], ["Cd", "4e", 0, 0.343, 0.25], ["P", "4e", 0, 0.6689, 0.25], ["O", "4e", 0, 0.108, 0.25], ["O", "8f", 0.1171, 0.233, 0.6501], ["O", "8f", 0.1461, 0.4381, 0.9086]], "relaxed_in": "r²SCAN", "starting_structure": "a calculated one from the Alexandria database"}, "values": {"electron_mass_mₑ": 0.36, "electron_masses_by_direction_mₑ": {"along c": 0.33, "along b": 0.33, "normal to the bc plane": 0.42}, "electron_density_of_states_mass_mₑ": 0.35, "effective_density_of_conduction_states_at_300_K_per_cm3": 5.2e+18, "conduction_bottom_at": "Γ", "distance_to_the_next_conduction_band_eV": 3.35, "hole_mass_mₑ": 1.8, "hole_masses_by_direction_mₑ": {"along b": 1.3, "at 2° from [101]": 1.7, "at 3° from [10−1]": 3.4}, "hole_density_of_states_mass_mₑ": 1.9, "effective_density_of_valence_states_at_300_K_per_cm3": 6.4e+19, "valence_top_at": "zone-boundary point k = (0, 1, 0)", "distance_to_the_next_valence_band_eV": 0.36}, "ground_state": {"method": "r²SCAN", "program": "dft", "energy_above_hull_meV_per_atom": 43, "magnetic_order": "none"}, "run_times": {"this_property": ["r²SCAN single point with band energies, 5 runs (16 atoms, 45 k-points): from 10 s (bands at 88 k-points) to 17 s (bands at 290 k-points) on 16 vCPUs (Intel Xeon), summing to 71 s.", "BoltzTraP2, band interpolation and Boltzmann transport (16 atoms, 4 bands, 572 irreducible k-points): 10 s on 4 vCPUs (AMD EPYC).", "Together these used 20 vCPU-minutes."]}}